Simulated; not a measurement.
{"material": "amorphous SiO₂/largely crystalline HfO₂ with an oxide layer of 75% Sr and 25% Ho", "family": "dipole layers between amorphous silica and largely crystalline hafnia", "design": {"dopant": "Sr", "codopant": "Ho", "share": 25}, "added_cations_1e14_per_cm2": {"Ho": 1.81, "Sr": 5.44}, "method": "Learned potentials made this structure. NEP89 quenched the two films, and PET-MAD relaxed them, and then, with every mass set to 25 u, melted the middle of the stack at 5000 K, held it at 3200 K for 4.5 ps, cooled it to 1400 K in 9 ps and then to 100 K, and relaxed it. r²SCAN in our DFT code at 500 eV (PAW, Γ point, dipole correction) then relaxed it for up to 12 steps, towards 0.12 eV/Å. Atoms tagged 0 stayed where the potentials put them, and those tagged 2 moved as one body. The undoped stacks' and crystalline oxides' values were calculated beforehand in our DFT code, with the same PAW files. A threshold shift is the vacuum step of a blank, which is the same stack with a layer of HfO₂, less this stack's. The learned potential is poor for open 4f shells, so it melted Y in place of Ho, and only the DFT relaxation tells the two apart. There Ho is trivalent, with its 4f electrons held in the core, so their levels are left out of the gap.", "check_against_measurements": "This method missed its check: for six elements, differences between mean shifts were 0.32 V off, where 0.25 was allowed and predicting no change gives 0.44. That supports a large change's direction, and not its size. The other quantities are unchecked. No measured shift was compared for Ho. Measured with Sr alone, in other stacks: the most negative of five caps of unknown dose (Kirsch et al., Applied Physics Letters, 2008), whose shifts were 0.25 to 0.6 V in size (Sivasubramani et al., VLSI Symposium 2007).", "limits": "There is no silicon channel, gate metal or fixed charge, and the layer was put at the interface by hand. The potentials have no explicit long-range electrostatics. PET-MAD's energies favour large dipoles more than r²SCAN's do, so it probably exaggerates differences between layers. The slab's free faces can set its gap. The melt's height is fixed by an assumed volume for each oxide, which the added thickness mostly repeats.", "note": "This is one small glass. Its step scatters from glass to glass by 0.6 to 1.2 V, depending on the layer, so only the mean of many is a prediction. A state's shares are as our DFT code divides it among the atoms, and another division would give other shares.", "caution": "Some of these results are doubtful; see the notes after them.", "zero_of_the_shifts": "The blank only adds HfO₂ to HfO₂, which should shift nothing, yet its vacuum step lies 0.26 ± 0.05 V from that of the stack with no layer, for an unknown cause. So the zero of these shifts is unsure by about that much, and those from the blank were mostly more negative than the measured ones.", "threshold_shift_of_all_cells_V": {"mean": -0.954, "standard_error": 0.081, "cells": 128, "mean_from_the_stack_with_no_layer": -0.689}, "r2SCAN": {"vacuum_step_hafnia_less_silica_eV": -1.478, "slab_gap_eV": 3.938, "highest_filled_state_shares": {"O": 0.94, "Si": 0.04, "Hf": 0.0, "Sr": 0.02, "Ho": 0.0}, "lowest_empty_state_shares": {"O": 0.43, "Si": 0.0, "Hf": 0.57, "Sr": 0.0, "Ho": 0.0}, "threshold_shift_V": 0.05, "largest_force_left_eV_per_angstrom": 0.102, "dopants": {"Ho": {"effective_coordination_number": 5.92, "oxygen_bond_angstrom": 2.261, "share_of_its_oxygens_on_Si": 0.54, "share_of_its_oxygens_on_Hf": 0.54}, "Sr": {"effective_coordination_number": 5.5, "oxygen_bond_angstrom": 2.527, "share_of_its_oxygens_on_Si": 0.52, "share_of_its_oxygens_on_Hf": 0.62}}, "Si_O_Si_bridges": 41, "oxygens_on_one_Si": 14, "O_O_bonds": 0}, "structure_from_the_learned_potentials": {"cell_angstrom": [10.5, 10.5, 29.0], "elements": "O Si Si Si O O O Si O O O Si Si O Si O Si Si Si O Si O O Si O O O Si Si O O O O O Si O O Si O O Si O O O O Si O O Si O O O O Si O Si O O O Si Si O O Si O O O O O O O O O O O O O O O Hf O O O Hf O O O Hf O O Hf O Hf O O O O Hf O O O Hf O O Hf O O Hf Hf Hf O O O Hf O Hf O O O O O Hf Hf Hf Hf O O O Hf Hf O O Hf O O O Hf Hf Hf O Hf O O O O Sr O Ho O Sr O Sr Sr O O O Sr Sr Ho O O", "tags": "00111100000110111001000110100110001110100111110011010100111110001101111012212111111212121221211121122221122121122121221212122111122212221121222111111111111111111", "positions_angstrom": [[3.377, 3.662, 6.013], [4.443, 4.417, 6.996], [7.024, 6.432, 9.173], [2.753, 7.517, 15.098], [6.099, 5.378, 10.006], [7.64, 6.676, 12.962], [4.053, 10.207, 8.461], [3.452, 9.07, 7.458], [10.32, 10.194, 5.826], [0.429, 7.787, 7.109], [9.6, 4.135, 7.324], [5.663, 4.106, 14.082], [4.4, 0.065, 10.047], [0.727, 4.237, 5.369], [2.972, 4.161, 12.318], [4.252, 9.544, 11.273], [8.501, 8.019, 13.215], [1.226, 7.245, 8.458], [0.24, 4.218, 8.443], [1.331, 7.58, 15.916], [5.361, 7.169, 6.941], [0.87, 9.965, 8.281], [9.397, 2.346, 5.335], [9.351, 8.463, 10.162], [0.674, 1.358, 10.11], [4.699, 8.564, 6.554], [5.826, 2.587, 14.782], [9.644, 3.925, 5.737], [10.428, 0.563, 8.956], [9.855, 2.441, 12.286], [9.282, 10.012, 9.627], [4.219, 6.012, 6.874], [7.773, 5.666, 7.968], [6.551, 6.678, 5.949], [1.943, 1.377, 11.165], [3.57, 4.888, 10.951], [10.204, 3.773, 9.861], [0.819, 9.331, 6.781], [3.644, 8.813, 15.527], [2.749, 7.837, 8.296], [1.814, 3.294, 6.215], [8.139, 7.427, 9.839], [2.477, 7.892, 13.521], [3.371, 6.091, 15.459], [9.092, 4.89, 14.446], [6.58, 1.224, 14.126], [6.019, 4.172, 6.604], [0.948, 5.666, 8.554], [6.522, 1.937, 10.966], [3.274, 1.216, 10.273], [9.992, 1.498, 7.703], [9.352, 8.515, 11.81], [1.41, 1.772, 5.805], [4.8, 4.345, 10.011], [2.364, 9.515, 6.33], [7.235, 5.285, 6.459], [4.237, 3.987, 13.348], [1.644, 0.202, 12.233], [0.344, 7.793, 9.797], [9.272, 3.342, 11.14], [8.211, 5.132, 13.142], [4.112, 3.984, 8.521], [5.928, 7.349, 8.469], [10.37, 1.303, 6.121], [8.991, 4.87, 11.725], [2.263, 2.76, 11.937], [1.483, 3.366, 7.813], [5.369, 3.063, 10.803], [5.934, 0.708, 10.078], [7.936, 2.582, 10.492], [5.361, 0.232, 14.559], [8.346, 4.826, 5.342], [3.561, 0.823, 17.6], [3.295, 5.445, 21.847], [10.294, 0.194, 21.844], [9.777, 9.558, 16.038], [6.793, 7.972, 21.657], [4.63, 3.855, 19.231], [5.998, 5.096, 15.288], [3.84, 7.731, 19.124], [4.994, 9.471, 19.459], [1.577, 1.29, 19.999], [1.122, 3.802, 19.138], [10.295, 3.971, 23.233], [5.192, 6.634, 20.104], [8.543, 2.677, 23.604], [9.823, 2.173, 17.234], [1.544, 1.307, 22.127], [8.962, 3.869, 19.305], [5.043, 7.929, 23.612], [3.295, 3.969, 23.23], [6.87, 4.201, 13.016], [5.046, 1.306, 22.127], [5.191, 1.405, 20.047], [7.018, 10.167, 17.324], [8.361, 1.326, 20.048], [3.293, 2.718, 21.643], [9.826, 7.407, 16.245], [6.869, 2.115, 18.064], [1.548, 5.117, 23.664], [3.294, 0.191, 21.841], [8.544, 6.563, 22.144], [1.543, 2.677, 23.597], [3.502, 3.411, 16.29], [2.858, 4.572, 19.791], [8.544, 10.374, 23.661], [10.295, 5.447, 21.851], [6.693, 0.172, 19.235], [10.293, 9.226, 23.239], [8.731, 0.508, 16.769], [3.109, 5.93, 18.367], [5.044, 2.676, 23.599], [10.287, 2.722, 21.646], [10.28, 5.508, 19.071], [5.045, 5.116, 23.662], [9.833, 8.881, 19.683], [10.285, 7.973, 21.658], [8.542, 7.93, 23.619], [10.05, 0.042, 18.597], [6.793, 2.72, 21.644], [7.928, 7.248, 17.011], [8.544, 1.31, 22.129], [6.636, 3.372, 19.507], [5.046, 6.558, 22.14], [6.796, 3.969, 23.232], [7.885, 8.973, 19.486], [2.399, 9.178, 19.067], [10.201, 5.465, 17.068], [3.374, 0.385, 19.487], [3.294, 9.225, 23.236], [6.796, 5.445, 21.849], [1.545, 10.372, 23.658], [10.193, 2.163, 19.253], [5.043, 10.372, 23.658], [1.542, 7.93, 23.611], [8.546, 5.118, 23.665], [6.978, 7.037, 18.806], [4.058, 1.611, 15.856], [6.794, 9.224, 23.238], [10.415, 7.708, 18.297], [1.544, 6.559, 22.141], [6.795, 0.192, 21.844], [3.292, 7.97, 21.655], [8.712, 6.562, 19.969], [1.848, 4.988, 13.068], [1.434, 4.454, 15.392], [5.243, 7.415, 17.683], [3.41, 9.866, 13.293], [9.754, 7.584, 14.152], [0.852, 6.839, 12.19], [7.993, 1.208, 14.953], [9.773, 0.362, 13.153], [8.188, 4.048, 16.491], [1.473, 6.205, 20.134], [7.677, 9.245, 13.749], [6.729, 1.395, 12.521], [1.623, 9.894, 16.79], [6.118, 8.499, 15.638], [4.664, 5.144, 17.037], [2.582, 0.908, 14.891], [6.758, 5.064, 18.339]]}, "structure_after_r2SCAN": {"cell_angstrom": [10.5, 10.5, 29.0], "elements": "O Si Si Si O O O Si O O O Si Si O Si O Si Si Si O Si O O Si O O O Si Si O O O O O Si O O Si O O Si O O O O Si O O Si O O O O Si O Si O O O Si Si O O Si O O O O O O O O O O O O O O O Hf O O O Hf O O O Hf O O Hf O Hf O O O O Hf O O O Hf O O Hf O O Hf Hf Hf O O O Hf O Hf O O O O O Hf Hf Hf Hf O O O Hf Hf O O Hf O O O Hf Hf Hf O Hf O O O O Sr O Ho O Sr O Sr Sr O O O Sr Sr Ho O O", "tags": "00111100000110111001000110100110001110100111110011010100111110001101111012212111111212121221211121122221122121122121221212122111122212221121222111111111111111111", "positions_angstrom": [[3.377, 3.662, 6.013], [4.443, 4.417, 6.996], [7.019, 6.428, 9.169], [2.68, 7.593, 14.918], [6.082, 5.391, 10.001], [7.541, 6.8, 12.777], [4.053, 10.207, 8.461], [3.452, 9.07, 7.458], [10.32, 10.194, 5.826], [0.429, 7.787, 7.109], [9.6, 4.135, 7.324], [5.607, 4.193, 13.984], [4.419, 0.121, 10.011], [0.727, 4.237, 5.369], [2.913, 4.214, 12.269], [4.318, 9.626, 11.256], [8.395, 8.14, 13.066], [1.226, 7.245, 8.458], [0.24, 4.218, 8.443], [1.244, 7.61, 15.713], [5.361, 7.169, 6.941], [0.87, 9.965, 8.281], [9.397, 2.346, 5.335], [9.324, 8.499, 10.09], [0.649, 1.371, 10.104], [4.699, 8.564, 6.554], [5.828, 2.687, 14.685], [9.644, 3.925, 5.737], [10.428, 0.563, 8.956], [9.754, 2.495, 12.265], [9.242, 10.035, 9.546], [4.219, 6.012, 6.874], [7.773, 5.666, 7.968], [6.551, 6.678, 5.949], [1.938, 1.422, 11.117], [3.538, 4.943, 10.922], [10.221, 3.78, 9.866], [0.819, 9.331, 6.781], [3.531, 8.912, 15.371], [2.749, 7.837, 8.296], [1.814, 3.294, 6.215], [8.136, 7.443, 9.795], [2.425, 7.968, 13.343], [3.363, 6.205, 15.286], [8.982, 5.076, 14.319], [6.54, 1.31, 14.011], [6.019, 4.172, 6.604], [0.948, 5.666, 8.554], [6.499, 2.003, 10.875], [3.269, 1.252, 10.236], [9.992, 1.498, 7.703], [9.304, 8.622, 11.721], [1.41, 1.772, 5.805], [4.77, 4.384, 10.0], [2.364, 9.515, 6.33], [7.235, 5.285, 6.459], [4.165, 4.004, 13.303], [1.644, 0.242, 12.176], [0.318, 7.815, 9.768], [9.218, 3.393, 11.097], [8.106, 5.262, 13.005], [4.112, 3.984, 8.521], [5.928, 7.349, 8.469], [10.37, 1.303, 6.121], [8.929, 4.942, 11.625], [2.215, 2.817, 11.869], [1.483, 3.366, 7.813], [5.315, 3.094, 10.785], [5.937, 0.782, 9.969], [7.898, 2.667, 10.397], [5.297, 0.346, 14.445], [8.346, 4.826, 5.342], [3.455, 0.96, 17.422], [3.146, 5.65, 21.642], [10.144, 0.399, 21.639], [9.747, 9.693, 15.831], [6.644, 8.177, 21.452], [4.514, 4.073, 19.067], [5.945, 5.2, 15.173], [3.716, 7.899, 18.886], [4.862, 9.645, 19.236], [1.447, 1.478, 19.799], [0.996, 3.98, 18.927], [10.145, 4.176, 23.028], [5.049, 6.828, 19.903], [8.394, 2.882, 23.4], [9.716, 2.329, 17.051], [1.395, 1.513, 21.922], [8.838, 4.041, 19.114], [4.894, 8.135, 23.408], [3.146, 4.175, 23.025], [6.778, 4.32, 12.885], [4.897, 1.512, 21.922], [5.039, 1.584, 19.85], [6.938, 10.345, 17.125], [8.206, 1.532, 19.828], [3.144, 2.924, 21.439], [9.723, 7.513, 16.073], [6.677, 2.314, 17.857], [1.399, 5.322, 23.459], [3.145, 0.397, 21.636], [8.395, 6.768, 21.939], [1.394, 2.882, 23.393], [3.472, 3.546, 16.186], [2.73, 4.758, 19.598], [8.395, 10.579, 23.456], [10.146, 5.652, 21.647], [6.548, 0.353, 19.022], [10.144, 9.432, 23.035], [8.692, 0.615, 16.609], [2.979, 6.09, 18.149], [4.895, 2.881, 23.394], [10.138, 2.927, 21.441], [10.149, 5.668, 18.898], [4.896, 5.321, 23.458], [9.701, 9.028, 19.485], [10.136, 8.179, 21.453], [8.392, 8.136, 23.414], [9.93, 0.198, 18.42], [6.644, 2.925, 21.44], [7.826, 7.447, 16.843], [8.394, 1.515, 21.925], [6.514, 3.548, 19.318], [4.897, 6.764, 21.936], [6.646, 4.174, 23.027], [7.754, 9.17, 19.292], [2.265, 9.341, 18.869], [10.064, 5.6, 16.908], [3.235, 0.542, 19.302], [3.145, 9.43, 23.031], [6.647, 5.65, 21.644], [1.396, 10.577, 23.453], [10.073, 2.328, 19.061], [4.894, 10.577, 23.454], [1.392, 8.136, 23.406], [8.397, 5.323, 23.46], [6.852, 7.224, 18.622], [4.006, 1.754, 15.703], [6.645, 9.43, 23.034], [10.309, 7.876, 18.094], [1.395, 6.765, 21.936], [6.646, 0.397, 21.639], [3.143, 8.175, 21.451], [8.593, 6.776, 19.773], [1.787, 5.034, 13.026], [1.397, 4.594, 15.373], [5.134, 7.573, 17.483], [3.384, 9.931, 13.199], [9.639, 7.711, 14.014], [0.715, 6.838, 12.155], [7.964, 1.303, 14.804], [9.807, 0.403, 13.146], [8.079, 4.154, 16.33], [1.341, 6.389, 19.934], [7.572, 9.363, 13.604], [6.689, 1.47, 12.418], [1.566, 9.997, 16.579], [6.021, 8.612, 15.46], [4.597, 5.295, 16.899], [2.54, 1.036, 14.74], [6.651, 5.251, 18.164]]}, "notes_on_the_results": {"known_limit": "Where our DFT code holds a lanthanide's 4f shell in the core, it uses pslibrary's PAW files with an added f projector. That projector was set by agreement with VASP, so a repeat in VASP isn't wholly independent. "}, "run_times": ["melt and quench of 2 cells with the learned potential PET-MAD, 64 runs (161 atoms): 2,515 to 6,656 s each on 4 vCPUs (AMD EPYC, Intel Xeon).", "r²SCAN relaxation in our DFT code, 128 runs (161 atoms): 128 to 1,848 s each on 16 vCPUs (AMD EPYC, Intel Xeon).", "HSE06 single point in our DFT code, 4 runs (161 atoms): 502 to 836 s each on 16 vCPUs (AMD EPYC, Intel Xeon)."]}